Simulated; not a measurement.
{"material": "amorphous Ge₄₄Sb₁₉Se₃₇", "family": "infrared chalcogenide glasses", "design": {"base": "Ge", "second": "Sb", "second_percent": 19, "third": "Se", "third_percent": 37, "fourth": null, "fourth_percent": 0}, "nominal_atomic_percent": {"Ge": 44.0, "Sb": 19.0, "Se": 37.0}, "method": "One cell of this glass, which learned potentials quenched from the melt and DFT then relaxed. One cell's values scatter about the glass's. The melts were cooled under a load, which was chosen to bring six trial glasses near their measured densities. So fast a quench leaves more disorder than a real glass has, and the composition may really crystallise or unmix. VASP then calculated the cells in r²SCAN+rVV10 at one k-point, without spin. A cell counts as relaxed if no force is over 0.15 eV/Å. A learned potential proposes how the ions follow a strain or a field, and directions in which it slides are pinned. That can leave one cell's modulus a fifth too high. The moduli are Voigt's averages, an upper bound. Neighbours are counted within 0.4 Å of the sum of their covalent radii but not across four-membered rings, and their means are over the atoms. The mean bond length averages each kind of bond's median. The formation energy is from the elements' crystals and molecules, whose runs had their own cutoff and k-meshes, with no correction. The electrons' responses are plain r²SCAN's. The spectrum is of independent electrons on a finer mesh, with the empty bands raised by HSE06's shift. Tauc's line is fitted where α is 100,000 to 400,000 per cm. The index is at 1550 nm, from that spectrum alone. The index leaves out the defects' absorption, below the Tauc gap or under 0.25 eV in r²SCAN. A nearly gapless cell's index can be a fifth from the others'.", "check_against_measurements": {"summary": "Against measurements on chalcogenide films and glasses, this method's mean error, and its root-mean-square error in a change, were: density 3% low and 4% (32 cases, and 1 with no value); Young's modulus 14% low and 20% (32 cases); index 7% high and 11% (18 cases); dielectric constant κ 4% high and 24% (8 cases, and 2 with no value); Tauc gap 22% low and 29% (27 cases). Over amorphous materials of all sorts, they were 1% high and 2% for 50 bond lengths, and 1% high and 13% for 53 coordination numbers. Between like materials the Tauc gap did no better than predicting no change. There were too few cases to judge dielectric constant κ. No formation energy or thermal conductivity was compared.", "properties": {"density": {"bar": "met", "least_change_taken_as_resolved": "10%"}, "Young's modulus": {"bar": "missed, with an error in a change of 20%, against a bar of 13% and 44% for predicting no change", "least_change_taken_as_resolved": "22%"}, "refractive index": {"bar": "missed, with an error in a change of 11%, against a bar of 3.5% and 22% for predicting no change", "least_change_taken_as_resolved": "13%"}, "mean bond length": {"bar": "missed, with an error in a change of 2.7% among films, against a bar of 2% and 22% for predicting no change", "least_change_taken_as_resolved": "4%"}, "mean coordination number": {"bar": "missed, with an error in a change of 13% (15% among films), against a bar of 10% and 69% for predicting no change", "least_change_taken_as_resolved": "17%"}}, "failed": {"Tauc gap, between like materials": "an error in a change of 29%, against a bar of 9% and 24% for predicting no change"}}, "atoms_in_the_cell": {"Ge": 43, "Sb": 18, "Se": 36}, "density_g_per_cm3": 5.285, "youngs_modulus_gpa": 38.904, "mean_coordination": 3.155, "mean_bond_length_angstrom": 2.562, "formation_energy_ev_per_atom": -0.036, "refractive_index": 4.429, "tauc_gap_ev": 0.34, "bulk_modulus_gpa": 28.582, "shear_modulus_gpa": 15.279, "hse06_gap_between_levels_at_gamma_ev": 0.676, "failures": ["It gave no response to a field. Its gap in r²SCAN is under 0.25 eV, which is too narrow for a finite field."], "structure_from_the_learned_potential": {"cubic_cell_side_angstrom": 13.869, "positions_angstrom": {"Ge": [[12.709, 12.934, 4.17], [2.287, 7.267, 1.373], [1.902, 12.97, 9.983], [11.951, 3.343, 6.786], [10.172, 3.38, 5.041], [7.736, 0.593, 6.535], [5.003, 3.836, 12.379], [6.467, 9.878, 9.016], [11.492, 8.302, 1.051], [9.36, 1.922, 9.584], [5.23, 0.782, 9.232], [4.774, 10.424, 2.733], [1.621, 5.996, 6.806], [7.06, 6.251, 3.799], [13.334, 0.308, 12.278], [5.804, 13.729, 4.961], [9.886, 11.755, 7.193], [11.802, 1.939, 8.832], [12.438, 8.754, 5.448], [2.535, 0.402, 2.651], [3.169, 10.728, 12.789], [6.779, 2.761, 2.385], [7.613, 0.217, 8.951], [11.472, 6.185, 2.482], [4.852, 1.468, 11.602], [10.217, 13.271, 3.835], [0.236, 3.893, 3.812], [2.327, 6.598, 9.267], [8.71, 11.479, 4.957], [0.032, 0.294, 2.298], [8.082, 3.01, 6.199], [5.806, 7.442, 0.014], [13.596, 12.678, 6.583], [11.875, 2.355, 12.415], [13.207, 2.692, 1.847], [9.23, 9.3, 11.329], [8.318, 11.705, 9.209], [5.383, 6.983, 7.753], [13.557, 13.848, 8.866], [11.043, 10.364, 2.326], [2.849, 2.696, 1.752], [4.879, 3.779, 0.996], [3.249, 8.918, 5.739]], "Sb": [[10.807, 6.339, 11.48], [2.767, 5.069, 11.434], [5.958, 11.071, 5.148], [5.954, 4.844, 9.31], [2.376, 12.047, 6.093], [13.606, 6.443, 12.312], [2.143, 1.035, 11.737], [3.229, 0.788, 5.258], [6.52, 12.173, 13.684], [3.839, 12.34, 1.061], [4.351, 2.881, 7.868], [11.478, 4.252, 0.515], [3.999, 12.291, 8.553], [8.655, 4.374, 8.449], [1.941, 3.0, 9.614], [8.549, 3.555, 0.383], [10.62, 7.113, 7.006], [9.757, 5.967, 4.518]], "Se": [[13.643, 12.78, 0.33], [13.451, 8.702, 13.707], [6.584, 0.852, 13.069], [12.296, 12.723, 10.624], [0.961, 8.437, 6.675], [7.231, 4.596, 12.024], [10.079, 12.342, 1.506], [1.34, 10.992, 11.29], [12.163, 10.704, 7.184], [12.576, 5.516, 7.575], [7.175, 8.32, 10.854], [3.36, 8.303, 13.135], [6.412, 0.358, 2.687], [2.78, 9.098, 3.16], [4.569, 6.066, 1.825], [13.229, 10.74, 3.297], [10.28, 1.815, 3.197], [1.078, 3.383, 0.311], [0.07, 2.537, 5.793], [7.221, 8.348, 7.121], [9.135, 11.651, 11.508], [0.408, 7.734, 10.141], [3.931, 8.419, 9.035], [11.056, 8.563, 10.036], [8.086, 5.89, 1.553], [9.643, 1.618, 11.949], [9.615, 7.992, 13.396], [5.14, 11.466, 11.597], [10.271, 0.221, 6.602], [6.498, 9.311, 1.516], [6.375, 3.841, 4.619], [12.528, 3.633, 10.509], [13.58, 6.26, 3.688], [4.062, 6.46, 5.8], [9.686, 9.444, 4.089], [2.598, 3.959, 3.785]]}}, "structure_relaxed_by_dft": {"cubic_cell_side_angstrom": 13.685, "positions_angstrom": {"Ge": [[12.633, 12.769, 4.017], [2.248, 7.242, 1.249], [1.796, 12.977, 10.056], [11.808, 3.275, 6.754], [10.047, 3.241, 4.987], [7.662, 0.632, 6.487], [5.148, 3.952, 12.194], [6.308, 9.753, 8.8], [11.303, 8.208, 0.929], [9.183, 1.859, 9.602], [5.098, 0.803, 9.108], [4.735, 10.31, 2.777], [1.45, 5.839, 6.608], [6.978, 6.268, 3.914], [13.109, 13.624, 11.907], [5.786, 13.636, 4.88], [9.777, 11.541, 7.161], [11.583, 1.868, 8.79], [12.182, 8.602, 5.306], [2.523, 0.411, 2.492], [3.122, 10.687, 12.684], [6.946, 2.884, 2.592], [7.471, 0.188, 8.878], [11.304, 6.09, 2.358], [4.838, 1.562, 11.452], [10.128, 13.042, 3.82], [0.251, 3.677, 3.729], [2.273, 6.479, 9.044], [8.533, 11.305, 4.943], [0.06, 0.269, 2.098], [7.973, 3.033, 6.232], [6.051, 7.228, 0.257], [13.318, 12.596, 6.465], [11.932, 2.149, 12.38], [12.941, 2.62, 1.684], [9.042, 9.064, 11.091], [8.162, 11.506, 9.106], [5.277, 6.915, 7.503], [13.225, 13.565, 8.872], [10.866, 10.213, 2.253], [2.913, 2.726, 1.65], [5.035, 3.757, 1.017], [3.15, 8.817, 5.655]], "Sb": [[10.655, 6.01, 11.363], [2.767, 5.149, 11.37], [5.763, 10.998, 5.23], [5.792, 4.8, 9.063], [2.33, 11.996, 5.97], [13.475, 6.416, 12.012], [2.264, 1.131, 11.928], [3.19, 0.911, 5.108], [6.616, 11.906, 13.337], [4.006, 12.282, 1.086], [4.135, 2.872, 7.724], [11.218, 4.36, 0.258], [3.807, 12.164, 8.476], [8.611, 4.344, 8.469], [1.869, 2.949, 9.704], [8.466, 3.412, 0.174], [10.356, 6.986, 6.963], [9.648, 5.801, 4.439]], "Se": [[13.469, 12.396, 0.273], [13.254, 8.669, 13.389], [6.576, 0.807, 12.872], [11.819, 12.216, 10.279], [0.855, 8.299, 6.537], [7.466, 4.745, 11.855], [9.88, 12.182, 1.461], [1.335, 10.823, 11.106], [12.022, 10.515, 7.108], [12.38, 5.459, 7.612], [6.948, 8.161, 10.603], [3.447, 8.335, 12.956], [6.375, 0.395, 2.623], [2.692, 9.057, 3.083], [4.488, 6.015, 1.863], [13.057, 10.496, 3.234], [10.102, 1.706, 3.123], [1.096, 3.689, 0.424], [0.177, 2.47, 5.862], [7.117, 8.278, 6.853], [8.97, 11.425, 11.433], [0.37, 7.715, 9.872], [3.815, 8.381, 8.777], [10.824, 8.465, 9.737], [7.901, 5.841, 1.625], [9.615, 1.466, 11.968], [9.367, 7.821, 13.165], [5.063, 11.316, 11.356], [10.196, 0.177, 6.516], [6.579, 9.176, 1.826], [6.145, 3.921, 4.866], [12.353, 3.556, 10.424], [13.4, 6.073, 3.598], [3.895, 6.357, 5.607], [9.514, 9.275, 4.04], [2.644, 3.855, 3.776]]}}, "run_times": ["melt and quench on a learned NEP in LAMMPS, and an anneal on PET-MAD-S 1.6, 6 runs (97 to 103 atoms): 822 to 1,546 s each on 4 vCPUs (AMD EPYC, Intel Xeon).", "r²SCAN+rVV10 relaxation in VASP, 6 runs (97 to 103 atoms): 530 to 1,042 s each on 16 vCPUs (AMD EPYC, Intel Xeon).", "r²SCAN response to a field in VASP, with no result, 3 runs: 70 to 5,368 s each on 16 vCPUs (AMD EPYC, Intel Xeon).", "r²SCAN+rVV10 elastic constants in VASP, 5 runs (97 to 103 atoms): 840 to 1,307 s each on 16 vCPUs (AMD EPYC, Intel Xeon).", "HSE06 levels in VASP, 4 runs (97 to 103 atoms): 206 to 257 s each on 16 vCPUs (AMD EPYC).", "r²SCAN optical spectrum in VASP, 4 runs (97 to 103 atoms): 292 to 614 s each on 16 vCPUs (AMD EPYC, Intel Xeon).", "r²SCAN response to a field in VASP (103 atoms): 1,457 s on 16 vCPUs (Intel Xeon).", "r²SCAN+rVV10 force constants in VASP (103 atoms): 703 s on 16 vCPUs (AMD EPYC).", "r²SCAN+rVV10 elastic constants in VASP, with no result: 267 s on 16 vCPUs (AMD EPYC)."]}